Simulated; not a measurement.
{"material": "amorphous B₆₄Si₁₉Al₁₇ oxynitride with 5% N", "nominal_atomic_percent": {"Al": 6.65, "B": 25.04, "N": 3.04, "O": 57.83, "Si": 7.43}, "how_its_cells_were_made": "The learned potential PET-MAD-S 1.6 cooled 6 melts of about 100 atoms (starting temperature 3000 to 4100 K) at 83 to 110 K/ps, with its pressure corrected to DFT's, to 45% of their starting temperature, and then to 300 K in a few ps. VASP, in r²SCAN+rVV10 without spin, then relaxed each glass's atoms and volume at 0 K. Springs kept the hot anions from pairing. So fast a quench leaves more disorder than a real glass has, and the composition may really crystallise or unmix.", "caution": "Some of these results are doubtful; see the notes after them.", "cells": 6, "density": {"method": "The volume that VASP's r²SCAN+rVV10 gave after the learned potential's quench.", "known_error": "It was 4% from the measured density (root mean square) in 45 oxide glasses and dense films.", "g_per_cm3": 2.09}, "thermal_conductivity": {"method": "Calculated by the harmonic theory of Allen and Feldman, in r²SCAN+rVV10 without spin, by our plane-wave PAW DFT code. That relaxed each cell's atoms again at its volume, to 0.003 eV/Å, and found its force constants by perturbation theory, at 500 eV and Γ. They were interpolated to 4×4×4 wavevectors, with the long-ranged forces of the Born charges. A mode's diffusivity sums its couplings to the others by the heat flux, and we gave that sum's delta function a Gaussian's standard deviation of 1.8 to 1.9 meV, which is four spacings of the lower half of the modes. The modes have Bose–Einstein statistics, and the structure is frozen at every temperature. Anharmonicity, the long free paths of sound waves, any electrons' heat and a film's interfaces are left out.", "known_error": "It usually reads low, and it failed its check on films. For about 55 bulk oxide glasses at room temperature, it gave a median 0.8 of the measured value, and 0.65 to 1.1 for eight in ten. About a quarter of those were measured as diffusivities, which we multiplied by our own heat capacities. For 19 oxide and nitride films the median was 0.8 too, but that range was 0.5 to 1.6, and it predicted the changes between one laboratory's films no better than assuming none. In–Zn and In–Ga–Zn oxides read 0.45 to 0.75, and no oxide of Hf or Zr could be checked. Other temperatures are nearly unchecked, and the cold values can be much lower still, as Si₃N₄'s was at 100 K.", "numerical_tests": "In tests on three to fourteen oxide cells each, other k-points, a higher cutoff or HSE06 moved the value at 300 K by under 2%. Twice the atoms moved Al₂O₃'s by 2%, and SiO₂'s by −1 ± 8%. VASP's force constants, with our own sum, agreed within 3% in two cells.", "cautions": ["Some of these results are doubtful; see the notes after them."], "at_300_k_w_per_m_k": 0.678, "its_standard_error_over_the_cells": 0.03, "by_cell_at_300_k_w_per_m_k": {"1": 0.607, "2": 0.602, "3": 0.705, "4": 0.648, "5": 0.756, "6": 0.749}, "thermal_diffusivity_at_300_k_mm2_per_s": 0.388, "by_temperature_w_per_m_k": {"100 K": 0.329, "150 K": 0.452, "200 K": 0.545, "250 K": 0.619, "300 K": 0.678, "400 K": 0.767, "500 K": 0.829, "600 K": 0.873}, "notes_on_the_results": {"cautions": ["In cell 5, some interpolated modes away from Γ are imaginary, and are left out."]}}, "minimum_thermal_conductivity": {"method": "Cahill and Pohl's formula, for comparison, with the speeds of sound from Voigt's averages of VASP's r²SCAN+rVV10 elastic constants. For those a learned potential proposed how the ions follow a strain.", "known_error": "For about 75 oxides and nitrides, the value at 300 K was a median 1.0 times the measured one, and 0.7 to 1.6 for eight in ten. Such cells' Young's moduli average about a fifth under the measured ones, so the speeds are probably a tenth low.", "longitudinal_and_transverse_speeds_km_per_s": [4.92, 2.78], "at_300_k_w_per_m_k": 0.95, "at_high_temperature_w_per_m_k": 1.1}, "thermodynamics": {"method": "Our harmonic sums over the same r²SCAN+rVV10 modes of our DFT code, at constant volume.", "known_error": "They weren't checked against measurements. They leave out anharmonicity, expansion, the glass transition and the configurational entropy.", "heat_capacity_j_per_g_k": {"100 K": 0.308, "150 K": 0.465, "200 K": 0.605, "250 K": 0.728, "300 K": 0.835, "400 K": 1.01, "500 K": 1.13, "600 K": 1.22}, "vibrational_entropy_at_300_k_j_per_k_and_mole_of_atoms": 13.4, "zero_point_energy_mev_per_atom": 119.0}, "vibrations": {"method": "Our sums over the same harmonic r²SCAN+rVV10 modes and Allen–Feldman diffusivities of our DFT code, with the cells pooled. A participation ratio is 1 where all atoms share a mode's energy equally.", "known_error": "They weren't checked against measurements. In four cells of various glasses, VASP's wavenumbers agreed within about 5 cm⁻¹ (root mean square). So small a cell describes the lowest band poorly, and overstates a localised mode's participation ratio.", "columns": ["per cent of the modes", "their mean diffusivity in mm²/s", "per cent of the conductivity at 300 K", "their mean participation ratio at Γ", "per cent of the infrared intensity at Γ, by the Born charges of every cell"], "by_wavenumber_per_cm": {"0 to 100": [6.8, 0.643, 20.6, 0.4, 0.1], "100 to 200": [11.2, 0.484, 24.7, 0.38, 0.3], "200 to 300": [9.7, 0.423, 17.3, 0.38, 0.9], "300 to 400": [8.9, 0.385, 12.9, 0.38, 2.1], "400 to 500": [8.2, 0.296, 8.0, 0.38, 2.9], "500 to 600": [7.2, 0.249, 4.9, 0.36, 3.6], "600 to 700": [9.6, 0.223, 4.8, 0.28, 5.1], "700 to 800": [7.2, 0.244, 3.2, 0.31, 5.3], "800 to 900": [4.5, 0.213, 1.3, 0.24, 5.0], "900 to 1000": [3.7, 0.154, 0.6, 0.2, 5.4], "1000 to 1100": [4.1, 0.151, 0.5, 0.15, 8.1], "1100 to 1200": [3.9, 0.122, 0.3, 0.13, 9.4], "1200 to 1300": [3.6, 0.207, 0.3, 0.14, 14.6], "1300 to 1400": [4.4, 0.282, 0.4, 0.17, 17.8], "1400 to 1500": [4.2, 0.31, 0.3, 0.15, 11.6], "1500 to 1600": [2.0, 0.253, 0.1, 0.09, 5.0], "1600 to 1700": [0.5, 0.093, 0.0, 0.03, 1.3], "1700 to 1800": [0.1, 0.001, 0.0, 0.04, 0.0], "1900 to 2000": [0.1, 0.026, 0.0, 0.02, 0.5], "2000 to 2100": [0.1, 0.061, 0.0, 0.03, 0.9]}}, "dielectric_response": {"method": "Perturbation theory in r²SCAN+rVV10 by our DFT code, on a shifted 2×2×2 mesh, with the ions' part from the harmonic modes at Γ. One soft mode can dominate that part in a cell, so these are medians over every cell.", "known_error": "These weren't themselves checked against measurements. In 356 oxide cells both constants were a median 2% above those of a method in VASP, whose static constant erred by about 25% against measured oxides. That one was 1.6 to 1.8 times too high for five of nine films with much La or Zr, and only 0.4 to 0.6 of the four highest measured constants, those of Nb₂O₅, SrTa₂O₆, LaLuO₃ and a bismuth borate.", "electronic_dielectric_constant": 2.26, "static_dielectric_constant": 4.21, "mean_born_charges_e": {"Al": 2.74, "B": 2.19, "N": -1.84, "O": -1.58, "Si": 3.21}}, "notes_on_the_results": {"caution": ["In these cells, as last relaxed in r²SCAN+rVV10 by our DFT code, boron has only two neighbours within 2 Å at 4 of 150 sites. The learned potential's fast quench often leaves such atoms, which a real glass needn't have. In r²SCAN+rVV10, cells with them typically have a harmonic mode at 1,800 to 2,100 cm⁻¹, which cells without them lack."]}, "run_times": ["r²SCAN+rVV10 relaxation, perturbation theory with a field and Allen–Feldman sums in our DFT code, 6 runs (97 to 102 atoms): 346 to 444 s each on 16 vCPUs (AMD EPYC)."]}